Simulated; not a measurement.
{"material": "AlN with Mg on 25% of the cation sites and Ta on 12.5% of the cation sites, as a (0001) film at -3% biaxial strain", "series": ["AlN with 2n Mg on cation sites and n Ta on cation sites, in a cell of 48 formula units, as a film at -3% strain: the number n changes", "AlN with 12 Mg on cation sites and 6 Ta on cation sites, in a cell of 48 formula units, as a film: the strain changes"], "method": "Plane-wave PAW DFT in our DFT code, with static nuclei, in a neutral periodic cell of 48 formula units, Al30Mg12Ta6N48. Structures were searched with the learned potential PET-MAD, which also proposed the steps, and relaxed on r²SCAN+rVV10's forces at the k-point (¼, ¼, ¼). Values in r²SCAN, PBEsol and LDA are each relaxed again in that functional, on its own lattice, and HSE06's are single points on the r²SCAN+rVV10 structures. Energies, gaps and charges are taken on four k-points that include Γ, after a search for lower electronic states, which also tries spin in the main method, and in the others if the gap is narrow. A gap is between the last filled and the first empty level there, a defect's included. The smooth cutoff is centred at 570 eV, or 510 eV in HSE06. The film is a bulk cell with no surfaces, whose plane is held at this strain from the same composition's stress-free wurtzite phase (positive is tensile). Its height is free. The cations are in one fixed quasi-random arrangement. Coordinations are Hoppe's effective ones, with their weighted bond lengths. The dopants' and vacancies' sites aren't searched again in the reversed state, so it can differ in energy. Uniform reversal is a climbing elastic band on which the columns of atoms along c are held in step. The atoms are otherwise free. A barrier is its top over the starting state. That top wasn't tested for a second unstable direction, so a lower way may lie beside it. The polarisation is half the charge that a reversal moves along c, by Berry phases. Those phases, and the images' and the reversed state's energies, are at (¼, ¼, ¼). The steepest slope is the field along c at which the band's own path would run downhill throughout. Nothing is relaxed in a field, so it only estimates the intrinsic coercive field. Real films switch by nuclei and moving walls, at lower fields. The free path holds no atoms, and its barrier depends on the cell's size. It was searched with PET-MAD, on which its way between the saddles rests. The other methods have only the saddle that is highest in the main one.", "known_errors": ["The checks against measurements give mean differences, for r²SCAN+rVV10 unless another method is named. Our marks were set beforehand. A value's is in brackets, and changes between compositions or stresses have to be within 50% of their size, with 80% going the right way.", "The polarisation, against the remanent one of AlScN, AlBN, AlYN, AlGdN, GaScN and ZnMgO films: 7% off on 15 values (mark 10%); the changes are 37% off; 6 of 6 go the right way. This met our marks.", "The steepest slope of a uniform reversal's energy against its polarisation, in stress-free cells, against alloy films' coercive fields: 4.0 times as large on 9 values (mark 50%). This missed our marks. In clamped AlScN it's 6 times. Films switch by nuclei and moving walls.", "That slope's relative changes, against those of coercive fields: the changes are 39% off; 12 of 14 go the right way. This met our marks.", "Barriers have no measured values. Other dopants weren't checked, nor the effects of vacancies.", "VASP's r²SCAN+rVV10 differs by 1% on 6 barriers (of 228 meV per formula unit on average).", "In undoped crystals, on 24 barriers (of 409 meV per formula unit on average), the differences from the RPA are 3% for r²SCAN+rVV10, 4% for r²SCAN, 8% for PBEsol, 4% for LDA and 2% for HSE06.", "The free path is searched twice, the second time harder, and the lower sound one is kept. ", "Our DFT code warns that the Berry phases' mesh is coarse, but 2×2×4 k-points changed 7 polarisations by 0.2% at most.", "Another quasi-random arrangement of the dopants changed 12 uniform barriers by 4% on average, and 19 meV per formula unit at most."], "starting_state": {"r²SCAN+rVV10": {"a_A": 3.121, "c_A": 5.181, "c_over_a": 1.66, "mean_u": 0.3752, "least_and_most_buckling_of_a_column_A": [0.49, 0.77], "volume_per_cation_site_A3": 21.85, "by_element": {"Al": {"coordination": 3.9, "bond_A": 1.874, "bader_charge_e": 2.5}, "Ta": {"coordination": 3.9, "bond_A": 1.933, "bader_charge_e": 2.49}, "Mg": {"coordination": 3.9, "bond_A": 2.015, "bader_charge_e": 1.69}, "N": {"coordination": 3.8, "bond_A": 1.909, "bader_charge_e": -2.29}}, "mean_stress_in_the_plane_GPa": -11.3}, "gap_eV": {"r²SCAN+rVV10": 1.71, "HSE06": 2.55}}, "uniform_reversal": {"by the layered hexagonal structure": {"motion": "Each buckled layer flattens, and buckles the other way.", "barrier_meV_per_formula_unit": {"r²SCAN+rVV10": 456.7, "r²SCAN": 460.8, "PBEsol": 421.8, "LDA": 425.1, "HSE06": 455.4}, "polarisation_uC_per_cm2": {"r²SCAN+rVV10": 138.4, "r²SCAN": 138.0, "PBEsol": 137.6, "LDA": 139.6}, "steepest_slope_as_a_field_there_and_back_MV_per_cm": {"r²SCAN+rVV10": [38.2, 36.3], "r²SCAN": [38.4, 36.5], "PBEsol": [35.2, 33.7], "LDA": [35.9, 34.2]}, "reversed_state's_energy_meV_per_formula_unit": {"r²SCAN+rVV10": -1.1, "r²SCAN": -0.9, "PBEsol": -0.7, "LDA": -1.0}, "r²SCAN+rVV10": {"anions'_mean_travel_against_the_cations_A": 1.293, "effective_charge_of_an_anion_over_that_travel_e": -2.92, "images": {"charge_switched_uC_per_cm2": [0.0, 5.9, 16.9, 36.4, 64.9, 99.3, 136.1, 173.7, 209.1, 239.3, 258.9, 270.3, 276.7], "energy_meV_per_formula_unit": [0.0, 18.8, 76.1, 173.4, 299.5, 412.3, 456.4, 410.7, 295.5, 166.6, 74.7, 18.2, -1.1], "largest_force_left_eV_per_A": 0.07}}, "top": {"r²SCAN+rVV10": {"a_A": 3.121, "c_A": 4.658, "c_over_a": 1.492, "mean_u": 0.4988, "least_and_most_buckling_of_a_column_A": [-0.01, 0.01], "volume_per_cation_site_A3": 19.65, "by_element": {"Al": {"coordination": 3.4, "bond_A": 1.792, "bader_charge_e": 2.52}, "Ta": {"coordination": 3.7, "bond_A": 1.908, "bader_charge_e": 2.51}, "Mg": {"coordination": 3.4, "bond_A": 1.905, "bader_charge_e": 1.69}, "N": {"coordination": 3.4, "bond_A": 1.828, "bader_charge_e": -2.31}}, "mean_stress_in_the_plane_GPa": -46.5}, "gap_eV": {"r²SCAN+rVV10": 1.01, "HSE06": 1.68}}}}, "lowest_free_path_found": {"search": "PET-MAD relaxed 10 paths, towards 1 reversed state. The one that was kept, by its r²SCAN+rVV10 top, began as the route by the layered hexagonal structure, taken by single columns. It has 22 high summits in PET-MAD, of which r²SCAN+rVV10 refined 2.", "barrier_meV_per_formula_unit": {"r²SCAN+rVV10": 75.6, "r²SCAN": 73.1, "PBEsol": 72.5, "LDA": 74.9, "HSE06": 73.2}, "r²SCAN+rVV10": {"barrier_eV_per_cell": 3.63, "barrier_over_the_lowest_uniform_one": 0.17, "columns_at_the_top": {"under a fifth of the way": 3, "on their way": 1, "over four fifths of the way": 20}}, "top": {"r²SCAN+rVV10": {"a_A": 3.121, "c_A": 5.225, "c_over_a": 1.674, "mean_u": 0.592, "least_and_most_buckling_of_a_column_A": [-0.75, 0.72], "volume_per_cation_site_A3": 22.04, "by_element": {"Al": {"coordination": 3.8, "bond_A": 1.865, "bader_charge_e": 2.5}, "Ta": {"coordination": 3.9, "bond_A": 1.93, "bader_charge_e": 2.5}, "Mg": {"coordination": 3.8, "bond_A": 2.012, "bader_charge_e": 1.69}, "N": {"coordination": 3.8, "bond_A": 1.901, "bader_charge_e": -2.3}}, "mean_stress_in_the_plane_GPa": -12.8}, "gap_eV": {"r²SCAN+rVV10": 1.4, "HSE06": 2.16}}}, "changes": {"from": "AlN with Mg on 25% of the cation sites and Ta on 12.5% of the cation sites, as a (0001) film at 0% biaxial strain", "the barrier to uniform reversal by the layered hexagonal structure, in meV per formula unit": {"r²SCAN+rVV10": 230.9, "r²SCAN": 225.7, "PBEsol": 226.0, "LDA": 235.2, "HSE06": 226.5, "methods_agree_on_the_sign": "yes"}, "the barrier on the lowest free path found, in meV per formula unit": {"r²SCAN+rVV10": 12.8, "r²SCAN": 13.1, "PBEsol": 13.0, "LDA": 12.8, "HSE06": 14.2, "methods_agree_on_the_sign": "yes"}, "the polarisation that reverses by the layered hexagonal structure, in μC/cm²": {"r²SCAN+rVV10": 16.1, "r²SCAN": 15.6, "PBEsol": 16.6, "LDA": 17.5, "methods_agree_on_the_sign": "yes"}}, "r²SCAN+rVV10_structure_at_the_top_by_the_layered_hexagonal_structure": {"cell_A": [[9.363, 0.0, 0.0], [0.0, 10.812, 0.0], [0.0, 0.0, 9.316]], "fractional_positions": {"Al": "0.9972 0.0126 0.9507; 0.1641 0.2555 0.9666; 0.9862 0.0027 0.4948; 0.1632 0.2535 0.4729; 0.9937 0.1707 0.7154; 0.1537 0.4214 0.7007; 0.9987 0.6706 0.1728; 0.1657 0.9238 0.1801; 0.9929 0.5022 0.4503; 0.9952 0.6636 0.7663; 0.1644 0.9203 0.7583; 0.3354 0.1633 0.2123; 0.5097 0.4051 0.2258; 0.5073 0.2442 0.4599; 0.3381 0.4896 0.9697; 0.5056 0.7440 0.9606; 0.5015 0.9255 0.2462; 0.5072 0.9190 0.6897; 0.8326 0.2538 0.9552; 0.6634 0.1600 0.1837; 0.6739 0.0042 0.4676; 0.8239 0.2526 0.4873; 0.6713 0.1596 0.7528; 0.8415 0.4204 0.7303; 0.6663 0.4967 0.9461; 0.8304 0.9187 0.1835; 0.6747 0.4947 0.4922; 0.8308 0.7577 0.4865; 0.6786 0.6669 0.7175; 0.8310 0.9193 0.7532", "Ta": "0.9950 0.1632 0.2312; 0.1515 0.7585 0.4670; 0.3322 0.1630 0.7223; 0.3332 0.6638 0.2196; 0.3327 0.6646 0.7164; 0.6770 0.6624 0.2248", "Mg": "0.1657 0.4179 0.2335; 0.0047 0.4937 0.9887; 0.1736 0.7542 0.9699; 0.3428 0.9997 0.9783; 0.4966 0.2516 0.9757; 0.3282 0.0061 0.4570; 0.5065 0.4098 0.7116; 0.3385 0.4862 0.4668; 0.5097 0.7498 0.4757; 0.6560 0.9935 0.9682; 0.8391 0.4153 0.2059; 0.8261 0.7524 0.9564", "N": "0.9979 0.9914 0.2208; 0.1735 0.2438 0.2252; 0.9940 0.1678 0.4638; 0.1538 0.4157 0.4769; 0.9995 0.0056 0.7261; 0.1529 0.2550 0.7122; 0.9992 0.1745 0.9816; 0.1772 0.4137 0.9556; 0.0014 0.5168 0.2311; 0.1591 0.7592 0.2253; 0.9872 0.6682 0.4695; 0.1486 0.9275 0.4699; 0.9981 0.5103 0.7065; 0.1549 0.7557 0.7101; 0.0021 0.6683 0.9687; 0.1572 0.9270 0.9668; 0.3306 0.9993 0.2217; 0.4993 0.2400 0.2197; 0.3314 0.1810 0.4878; 0.5177 0.4084 0.4583; 0.3326 0.9867 0.7129; 0.5094 0.2359 0.7140; 0.3201 0.1694 0.9452; 0.5048 0.4228 0.9782; 0.3480 0.4949 0.2200; 0.5001 0.7580 0.2246; 0.3291 0.6667 0.4680; 0.5079 0.9233 0.4696; 0.3269 0.4957 0.7147; 0.5119 0.7481 0.7119; 0.3419 0.6571 0.9669; 0.4955 0.8982 0.9648; 0.6681 0.9979 0.2197; 0.8223 0.2430 0.2184; 0.6702 0.1651 0.4679; 0.8366 0.4134 0.4792; 0.6706 0.9985 0.7149; 0.8312 0.2506 0.7228; 0.6742 0.1677 0.9673; 0.8284 0.4149 0.9544; 0.6649 0.4954 0.2200; 0.8456 0.7574 0.2221; 0.6806 0.6591 0.4546; 0.8327 0.9174 0.4674; 0.6761 0.5061 0.7170; 0.8372 0.7547 0.7206; 0.6608 0.6577 0.9865; 0.8421 0.9252 0.9670"}}, "run_times": ["one route's r²SCAN+rVV10 relaxations and elastic bands in our DFT code, with starts and steps from PET-MAD (96 atoms): 1,441 s on 8 vCPUs (Intel Xeon).", "a search for paths with PET-MAD, and its r²SCAN+rVV10 saddles in our DFT code, 2 runs (96 atoms): 3,035 to 10,898 s each on 16 vCPUs (Intel Xeon).", "r²SCAN+rVV10 single points in our DFT code, with a search for lower electronic states and Bader charges (96 atoms): 880 s on 8 vCPUs (AMD EPYC 9755).", "the phases, bands and saddle relaxed again in r²SCAN, in our DFT code, with steps from PET-MAD (96 atoms): 854 s on 8 vCPUs (AMD EPYC).", "r²SCAN single points in our DFT code, with a search for lower electronic states (96 atoms): 353 s on 8 vCPUs (AMD EPYC 9755).", "the phases, bands and saddle relaxed again in PBEsol, in our DFT code, with steps from PET-MAD (96 atoms): 520 s on 8 vCPUs (AMD EPYC).", "PBEsol single points in our DFT code, with a search for lower electronic states (96 atoms): 177 s on 8 vCPUs (Intel Xeon).", "the phases, bands and saddle relaxed again in LDA, in our DFT code, with steps from PET-MAD (96 atoms): 777 s on 8 vCPUs (AMD EPYC).", "LDA single points in our DFT code, with a search for lower electronic states (96 atoms): 166 s on 8 vCPUs (AMD EPYC).", "HSE06 single points in our DFT code, with a search for lower electronic states (96 atoms): 74 s on one H100.", "r²SCAN+rVV10 single points in our DFT code, with a search for lower electronic states and Berry phases (96 atoms): 643 s on 8 vCPUs (Intel Xeon).", "r²SCAN single points in our DFT code, with a search for lower electronic states and Berry phases (96 atoms): 450 s on 8 vCPUs (AMD EPYC 9755).", "PBEsol single points in our DFT code, with a search for lower electronic states and Berry phases (96 atoms): 115 s on 8 vCPUs (AMD EPYC).", "LDA single points in our DFT code, with a search for lower electronic states and Berry phases (96 atoms): 92 s on 8 vCPUs (AMD EPYC)."]}